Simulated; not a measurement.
{"formula": "CaMn3Ga4O12", "space_group": "Im-3", "property": "electric field gradients and quadrupole couplings", "method": {"name": "r²SCAN+U (U = 1.7 eV on Mn)", "program": "dft", "known_error": "In our tests on 74 crystals, none a known magnet or with a U, 83 quadrupole couplings lay typically 10% from the measured ones, but small ones can be far off, and in four salts with nearly degenerate d orbitals Fe's Mössbauer splittings were mostly 1.6 to 3 times too large."}, "notes": ["The gradients are for atoms at rest. Vzz is the tensor's principal value of largest size. A coupling is the size of eQVzz/h, for the isotope's tabulated quadrupole moment Q (Stone, IAEA, INDC(NDS)-0833, 2021).", "The gradients are those of the magnetic state, whose order, uneven filling of the orbitals or slight distortion can give a site a gradient or an asymmetry that the structure's symmetry forbids. Where it makes a site's atoms differ, the largest is given. An NQR line leaves out the hyperfine field of that order, which would split it.", "The remaining notes are on the crystal's structure and ground state.", "r²SCAN+U can choose the wrong magnetic order, or give one to a crystal that really has none."], "caution": "Some of these results are doubtful; see the notes after them.", "values": {"sites": {"Ca": {"Vzz_1e21_V_per_m2": 0.0}, "Mn": {"Vzz_1e21_V_per_m2": 11.0, "asymmetry": 0.3, "isotope": "55Mn", "quadrupole_coupling_size_MHz": 87.8, "highest_NQR_line_MHz": 25.9}, "Ga": {"Vzz_1e21_V_per_m2": 0.29, "asymmetry": 0.0, "Vzz_axis": "along ⟨111⟩", "isotope": "69Ga", "quadrupole_coupling_size_MHz": 1.19, "highest_NQR_line_MHz": 0.597}, "O": {"Vzz_1e21_V_per_m2": -5.57, "asymmetry": 0.04, "isotope": "17O", "quadrupole_coupling_size_MHz": 3.45, "highest_NQR_line_MHz": 1.03}}}, "structure": {"cell": {"a": 7.363}, "sites": [["Ca", "2a", 0, 0, 0], ["Mn", "6b", 0, 0.5, 0.5], ["Ga", "8c", 0.25, 0.25, 0.25], ["O", "24g", 0, 0.1775, 0.3114]], "relaxed_in": "r²SCAN+U (U = 1.7 eV on Mn)", "starting_structure": "a calculated one from the Alexandria database"}, "ground_state": {"method": "r²SCAN+U", "program": "dft", "energy_above_hull_meV_per_atom": 97, "magnetic_order": "ferromagnetic"}, "notes_on_the_results": {"notes": ["Among the atoms of Ga, Vzz lies along 4 different directions.", "By Löwdin's projections, Ga's p orbital along the axis of Vzz holds 0.47 electrons, and the two across it 0.46 each on average. These counts move charge from anions to cations, so they compare only between sites with like neighbours, and to about 0.03 electron. In our tests an imbalance of under 0.2 electron followed the gradient poorly.", "At Mn and O, a coarser mesh of k-points may change the gradient by up to a quarter, or by 0.04 × 10²¹ V/m² where it is small.", "The remaining notes are on the crystal's structure and ground state.", "The electrons with a U may settle in several states, and this is the lowest that a search found in this cell.", "The ground state's Fermi level lies about 0.2 eV below a gap of about 2.7 eV, with 1 hole between them for every 20 atoms. A functional without exact exchange, or a high symmetry, can spread out a carrier that the real crystal traps.", "The crystal comes out as a metal with its U, which suits insulators: a U favours moments, and an order of charges or orbitals that would open a gap can be missed."]}, "run_times": {"this_property": ["r²SCAN+U single point with electric field gradients, 2 runs (20 atoms, spin-polarised): 11 s (8×8×8 k-mesh) and 15 s (864 k-points) on 16 vCPUs (AMD EPYC).", "r²SCAN+U single point (20 atoms, 8×8×8 k-mesh, spin-polarised): 13 s on 16 vCPUs (AMD EPYC).", "Together these used 10 vCPU-minutes."]}}